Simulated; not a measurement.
{"formula": "NbRh3", "space_group": "Pm-3m", "property": "electron–phonon coupling and superconductivity", "method": {"name": "Harmonic phonons and their coupling to the electrons by linear response in r²SCAN, without spin–orbit coupling, and then the isotropic Eliashberg equations, with an assumed μ* of 0.13, the conventional value (arXiv:cond-mat/9604124), which we take at the phonons' root mean square energy", "program": "dft", "known_error": "In our tests on 39 superconductors it gave 0.3 to 5.5 times the measured transition temperature, and typically 1.3 times, on 20 its λ was typically 1.5 times the value inferred from experiment, and a few metals that hardly superconduct, or don't, got transitions of up to 12 K."}, "notes": ["The mesh of phonons stands for a supercell 12 Å wide. The electrons' smearing of 0.4 eV, with which the phonons were calculated, can hide a weak charge-density wave. For the sums over the Fermi surface, the phonons and their coupling were interpolated onto a much denser mesh.", "A transition temperature of zero means that none was found down to 0.1 K.", "The remaining notes are on the crystal's structure and ground state.", "A real form can lie above another if it is made at high pressure or temperature. DFT can also misrank two forms, as r²SCAN puts rutile above anatase, and hcp Co above bcc."], "caution": "Some of these results are doubtful; see the notes after them.", "values": {"electron_phonon_coupling_lambda": 0.26, "lambda_by_the_element_that_moves": {"Nb": 0.06, "Rh": 0.2}, "three_lowest_branches_share_of_lambda_percent": 24, "most_strongly_coupled_share_of_the_zone_that_gives_half_of_lambda_percent": 45, "superconducting_temperature_K": 0.0, "superconducting_temperature_at_other_mu_star_K": {"0.10": 0, "0.16": 0}, "superconducting_temperature_anisotropic_K": 0.0, "sommerfeld_coefficient_with_phonon_enhancement_mJ_per_K2_per_mol_of_formula_units": 5.9, "states_of_both_spins_at_fermi_level_per_eV_per_atom": 0.5, "plasma_energy_eV": 5.8, "root_mean_square_fermi_speed_1e6_m_per_s": 0.61, "coupling_weighted_logarithmic_mean_phonon_energy_meV": 21, "coupling_weighted_root_mean_square_phonon_energy_meV": 22, "lambda_times_mean_square_phonon_energy_meV2": 120, "phonon_energy_below_which_half_of_lambda_lies_meV": 22, "highest_phonon_energy_meV": 32}, "structure": {"cell": {"a": 3.866}, "sites": [["Nb", "1a", 0, 0, 0], ["Rh", "3c", 0, 0.5, 0.5]], "relaxed_in": "r²SCAN", "starting_structure": "a measured one from the Crystallography Open Database"}, "ground_state": {"method": "r²SCAN", "program": "dft", "energy_above_hull_meV_per_atom": 7, "magnetic_order": "none"}, "notes_on_the_results": {"notes": ["With an eighth of the points on the mesh for the Fermi surface, λ comes out within 1%. The full mesh's density of states is within 3% of the converged one. The phonons' own mesh wasn't refined. The phonons were calculated directly at none of the wavevectors that would double the primitive cell, so an instability there could be missed.", "The remaining notes are on the crystal's structure and ground state.", "The crystal lies 7 meV per atom above another structure of this formula, one from the Materials Project in space group P6_3/mmc."]}, "run_times": {"this_property": ["r²SCAN single point (4 atoms, 256 k-points): 5 s on 4 vCPUs (AMD EPYC).", "r²SCAN relaxation, 2 runs (4 atoms, 3 steps): 7 s (686 k-points) and 11 s (3,456 k-points) on 4 vCPUs (AMD EPYC).", "r²SCAN DFPT electron–phonon coupling with its ground state, Boltzmann resistivity and Eliashberg equations (4 atoms, 9×9×9 k-mesh, 3×3×3 q-mesh, 26×26×26 fine k- and q-mesh): 7.8 min on 16 vCPUs (AMD EPYC).", "Together these used 2.1 vCPU-hours."]}}